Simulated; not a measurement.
{"formula": "NaTlReBr6", "space_group": "P-31c", "property": "magnetic ground state among collinear orders", "method": {"name": "r²SCAN+rVV10", "program": "dft", "known_error": "On insulators without a U in our tests, it told rightly whether a magnet has a net moment or is an antiferromagnet in 124 of 135, missed measured ordered moments by 0.4 μB on average, and gave an order to 9 of 22 that really have none. Its competing phases and elements may have used any of our builds. Put on one zero, their energies agreed within 0.13 meV per atom in nine of ten, but about one magnetic run in fifty ended in another state."}, "notes": ["The moments are spins alone, and a site's is that within a sphere whose radius is about 0.4 of its atom's shortest bond. That holds only a third to three quarters of a 4d or 5d ion's spin.", "The values with spin–orbit coupling rest on a further run, with no atom moved and the spins started along c. All the others leave it out.", "Without a U, the gap in r²SCAN+rVV10 of a compound with moments on an open d shell can be several times too narrow.", "With spin–orbit coupling a gap in r²SCAN+rVV10 is usually too narrow, so it needn't be nearer the real one than the gap without.", "The magnetic orders were compared without spin–orbit coupling, which is strong on Re, and can change which is lowest."], "caution": "Some of these results are doubtful; see the notes after them.", "values": {"magnetic_order": "antiferromagnetic", "kind_of_order_is_decided_in_this_method": true, "net_moment_μB_per_formula_unit": 0.0, "site_moments_μB": {"Re": [1.96, -1.96], "Br": [0.04, -0.04]}, "with_spin_orbit": {"sizes_of_spin_moments_μB": {"Re": 1.91}}, "without_it_on_the_same_k_points": {"sizes_of_spin_moments_μB": {"Re": 1.96}}, "list_of_orders": [{"order": "the ground state's order (spins opposed in 2/3 of the Re–Re pairs at 7.20 Å and 1/3 at 7.74 Å)", "energy_meV_per_magnetic_atom": -8.9}, {"order": "spins opposed in 2/3 of the Re–Re pairs at 7.20 Å and half at 7.74 Å", "energy_meV_per_magnetic_atom": -8.6}, {"order": "spins opposed in 2/3 of the Re–Re pairs at 7.20 Å and 2/3 at 7.74 Å", "energy_meV_per_magnetic_atom": -8.3}, {"order": "spins opposed in none of the Re–Re pairs at 7.20 Å and all at 7.74 Å", "energy_meV_per_magnetic_atom": -7.9}, {"order": "parallel spins", "energy_meV_per_magnetic_atom": 0}]}, "structure": {"cell": {"a": 7.202, "c": 13.055}, "sites": [["Na", "2c", "1/3", "2/3", 0.25], ["Tl", "2b", 0, 0, 0], ["Re", "2d", "2/3", "1/3", 0.25], ["Br", "12i", 0.0416, 0.3913, 0.6371]], "relaxed_in": "r²SCAN+rVV10", "starting_structure": "a calculated one from the Alexandria database"}, "ground_state": {"method": "r²SCAN+rVV10", "program": "dft", "energy_above_hull_meV_per_atom": 60}, "notes_on_the_results": {"notes": ["By their coarse meshes of k-points, the list's energies can be several meV off.", "Spins are opposed in 2/3 of the Re–Re pairs at 7.20 Å and in 1/3 at 7.74 Å. The spins form (100) layers 2.1 to 4.2 Å apart, two up and two down. With its spins parallel, the net moment is 3.00 μB per formula unit, which counts the spin outside the spheres too.", "This is the lowest state found from seven collinear starts. The list's distances and energies, per Re, are from rougher runs with fewer k-points, on the structure relaxed from parallel spins. With the two compared states relaxed and with the full k-points, this state lies 8.9 meV per Re below parallel spins. The list leaves out further states, from −4.0 up.", "The ground state's band edges weren't searched for again with spin–orbit coupling, so its gap with that may be too wide."]}}